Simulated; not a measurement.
{"material": "A free film of polar orthorhombic (Pca2₁) ZrO2 with (001) faces, 8 layers of cations thick, at its crystal's own lattice, with 2 × (O replaced by 2 F) on each face of the cell", "series": ["A free film of polar orthorhombic (Pca2₁) ZrO2 with (001) faces, 8 layers of cations thick, at its crystal's own lattice, with both faces ended alike. What changes is the ending.", "A free film of polar orthorhombic (Pca2₁) ZrO2 with (001) faces, at its crystal's own lattice, with 2 × (O replaced by 2 F) on each face of the cell. What changes is the thickness.", "A free film of a compound in the phase polar orthorhombic (Pca2₁) with (001) faces, 8 layers of cations thick, at its crystal's own lattice, with 2 × (O replaced by 2 F) on each face of the cell. What changes is the compound.", "A free film of ZrO2 with faces that come from the fluorite cube's {100}, 8 layers of cations thick, at its crystal's own lattice, with 2 × (O replaced by 2 F) on each face of the cell. What changes is the phase and its face."], "method": "Plane-wave PAW DFT in VASP 6.6.1, with static nuclei and a 600 eV cutoff, on a neutral periodic film of Zr16O28F8 with 14 Å of vacuum and a dipole correction. It was cut from the crystal's r²SCAN+rVV10 structure (indexed on a cell of 5.273, 5.062 and 5.085 Å at 90.0°, 90.0° and 90.0°), with a face of 5.062 × 5.273 Å at 90.0°. Energies are on a 2×2 k-mesh that is shifted off Γ. Levels are on a 2×2 one with Γ, which can miss a band's edge, and so are HSE06's energies, as differences from r²SCAN+rVV10's. One-shot HSE06 is HSE06's energy and levels on r²SCAN+rVV10's orbitals, without self-consistency. There is no vibrational energy, substrate or electrode. The learned potential PET-MAD, with an electrostatic term of ours, relaxed 1038 arrangements of a face on 1 cut of the crystal, with the inside held, and then 54 whole films. With its steps, r²SCAN+rVV10 relaxed 2 structures, and this is the lowest. The others ended +0.00 eV from it. One that only DFT keeps may have little or no barrier against leaving its phase. No larger cell was searched, and no other phase unless the film fell into it. Every atom was free, with no symmetry. The other functionals' values are single points on that structure and on its crystal's. By our own marks, a film keeps its phase if at most a twentieth of its middle layers' bonds break, as few are new, and as vectors they lie within 0.35 Å of the crystal's on average. A bond that moves by over 1.2 Å counts as broken.", "known_errors": ["We have no measured energy for this sort of ending.", "The crystals' ionisation energies in HSE06, one-shot or self-consistent, against 9 from photoemission on oxides and GaN: 7% off on average (our mark is 10%), and 3 are too large in size; the changes between them are 71% off (mark 50%), and 24 of 27 go the right way. This missed our marks.", "A search with twice the effort, from another seed, found a lower form, by over 0.02 J/m², in 3 of 34 films with an ending or moved ions that keep their phase. The largest gain was 0.09 J/m², or 8% of their mean surface energy.", "The records give the forms so found, but a film with no such start may have missed as much.", "In PBEsol, Quantum ESPRESSO's energies for each area differ from VASP's by 1.1% on average, in 82 of our bare films.", "On average over the 319 of our bare ZrO2 films that had both, one-shot HSE06 differs from self-consistent HSE06 by 0.2% in the energy for each area, +0.05 eV (+0.6%) in the ionisation energy and +0.12 eV (+2.4%) in the gap."], "doubts": ["Some of these results are doubtful; see the notes after them."], "thickness_at_the_crystal's_density_nm": 2.03, "r²SCAN+rVV10_phase": "Of the 70 bonds that its middle has as cut, it has broken 4, and it has made 6 new. As vectors they lie 0.60 Å from the crystal's. The coordination there is 6.7. So it has left its phase, as it was cut. Of the compound's crystals that we calculated, each turned and strained to fit, the nearest to its middle is monoclinic (P2₁/c), with the atoms a root-mean-square 0.15 Å off, and the next is non-polar orthorhombic (Pbcn), at 0.33 Å. That is no close fit.", "energies": {"about": "The film's energy over that of its crystal and the gases, for the area of its two faces, so it's their mean. The cell takes up 8 HF and gives off 4 H2O, as free molecules at 0 K.", "excess_energy_J_per_m2": {"r²SCAN+rVV10": -1.41, "r²SCAN": -1.595, "PBEsol": -1.419, "LDA": -1.618, "one-shot HSE06": -1.581, "HSE06": -1.587}, "the_compound's_usual_phase": "monoclinic (P2₁/c)", "the_film's_energy_over_that_phase's_crystal_and_the_gases_meV_per_cation": {"r²SCAN+rVV10": -258.9, "r²SCAN": -282.3, "PBEsol": -243.3, "LDA": -296.8, "one-shot HSE06": -266.8, "HSE06": -267.9}, "its_own_crystal's_part_of_that_meV_per_cation": {"r²SCAN+rVV10": 34.8, "r²SCAN": 50.0, "PBEsol": 52.3, "LDA": 40.1, "one-shot HSE06": 62.4, "HSE06": 62.7}, "coverage": "7.49 × (O replaced by 2 F) per nm²", "energy_of_the_change_from_the_bare_film_eV": {"for": "each (O replaced by 2 F)", "r²SCAN+rVV10": -2.584, "r²SCAN": -2.479, "PBEsol": -2.28, "LDA": -2.719, "one-shot HSE06": -2.329, "HSE06": -2.334, "methods_agree_on_the_sign": "yes"}}, "r²SCAN+rVV10_stress": {"about": "The film's stress beyond its crystal's, as the mean of its two faces. It's positive where a face would shrink, and x is along the cell's first axis.", "excess_stress_N_per_m": {"xx": -7.26, "yy": -7.8, "xy": 0.03}}, "r²SCAN+rVV10_polarisation": {"the_crystal's_bound_charge_by_formal_charges": "0.91 e on each face of the cell (55 μC/cm²), positive on the bottom"}, "levels_eV": {"the_top's_vacuum_over_the_bottom's": {"r²SCAN+rVV10": -0.01, "r²SCAN": -0.01, "PBEsol": -0.01, "LDA": 0.0, "HSE06": -0.01}, "about_the_edges": "Against the vacuum beside each face. The film's own edges are its last filled and first empty levels, wherever in the film they lie.", "the_film's_own_edges": {"r²SCAN+rVV10": {"top": {"ionisation_energy": 7.89, "electron_affinity": 3.47}, "bottom": {"ionisation_energy": 7.9, "electron_affinity": 3.47}, "gap": 4.42}, "one-shot HSE06": {"top": {"ionisation_energy": 8.62, "electron_affinity": 2.99}, "bottom": {"ionisation_energy": 8.63, "electron_affinity": 3.0}, "gap": 5.63}, "HSE06": {"top": {"ionisation_energy": 8.64, "electron_affinity": 3.1}, "bottom": {"ionisation_energy": 8.65, "electron_affinity": 3.11}, "gap": 5.54}}}, "r²SCAN+rVV10_structure": {"about": "Coordinations are Hoppe's effective ones, with their weighted bond lengths. An anion's charge is Bader's, with its hydrogens'. A face's anions are those down to 1.2 Å under its outer layer of cations.", "space_group_within_0.05_A": "P2_1/c", "its_cut_leaves_two_like_faces": false, "the_crystal": {"coordination": 6.8, "bond_A": 2.148, "bader_charge_e": 2.68, "anions": ["4 O on 3 cations at 2.12 Å, -1.33 e", "4 O on 4 cations at 2.19 Å, -1.35 e"]}, "layers_of_cations_from_the_top": {"coordination": [6.9, 6.7, 6.7, 6.7, 6.7, 6.7, 6.7, 6.9], "bond_A": [2.095, 2.13, 2.127, 2.127, 2.127, 2.127, 2.13, 2.095], "bader_charge_e": [2.78, 2.68, 2.67, 2.67, 2.67, 2.67, 2.68, 2.78]}, "spacings_between_them_A": [2.823, 2.342, 2.824, 2.338, 2.826, 2.343, 2.824], "their_changes_from_the_crystal's_percent": [11.0, -7.9, 11.1, -8.0, 11.1, -7.8, 11.1], "each_face's_anions_and_any_foreign_ones_inside": {"top": ["4 F on 2 cations at 2.12 Å, -0.75 e", "2 O on 3 cations at 2.08 Å, -1.29 e"], "bottom": ["4 F on 2 cations at 2.12 Å, -0.75 e", "2 O on 3 cations at 2.08 Å, -1.29 e"]}, "cell_A": [[5.062, 0.0, 0.0], [0.0, 5.273, 0.0], [0.0, 0.0, 34.8]], "fractional_positions": {"F": "0.9506 0.0377 0.7987; 0.0488 0.5377 0.7987; 0.4623 0.1300 0.7833; 0.5372 0.6300 0.7833; 0.9625 0.8800 0.2168; 0.0370 0.3801 0.2168; 0.5486 0.4720 0.2013; 0.4509 0.9720 0.2013", "Zr": "0.7903 0.3325 0.7633; 0.2091 0.8325 0.7633; 0.7112 0.6658 0.6821; 0.2883 0.1658 0.6821; 0.2105 0.6717 0.6148; 0.7889 0.1717 0.6148; 0.7104 0.5023 0.5337; 0.2890 0.0023 0.5337; 0.7890 0.0074 0.4665; 0.2104 0.5074 0.4665; 0.2888 0.8378 0.3853; 0.7106 0.3378 0.3853; 0.7882 0.8438 0.3180; 0.2113 0.3438 0.3180; 0.2904 0.6772 0.2368; 0.7091 0.1772 0.2368", "O": "0.0458 0.1333 0.7303; 0.9537 0.6332 0.7303; 0.5585 0.3553 0.7143; 0.4408 0.8552 0.7143; 0.9963 0.9029 0.6549; 0.0031 0.4029 0.6549; 0.4971 0.4354 0.6419; 0.5023 0.9354 0.6419; 0.0534 0.9790 0.5823; 0.9461 0.4790 0.5823; 0.5527 0.1960 0.5662; 0.4465 0.6959 0.5662; 0.9966 0.7399 0.5067; 0.0026 0.2399 0.5067; 0.4968 0.2698 0.4934; 0.5026 0.7698 0.4934; 0.0532 0.8141 0.4339; 0.9463 0.3140 0.4339; 0.5534 0.0304 0.4178; 0.4458 0.5304 0.4178; 0.9972 0.5741 0.3582; 0.0023 0.0741 0.3582; 0.4963 0.1066 0.3452; 0.5032 0.6066 0.3452; 0.0588 0.6547 0.2858; 0.9408 0.1546 0.2858; 0.5457 0.8766 0.2698; 0.4537 0.3766 0.2698"}}, "notes_on_the_results": {"doubts": ["This film has left the phase that it was cut from, so its values are those of what it became, and its energy for each area isn't that phase's surface energy. ", "The bare film leaves this phase, so the energy of the change from it includes that, and is only rough. "]}, "run_times": ["a crystal's r²SCAN+rVV10 relaxation in VASP, with steps from PET-MAD, 10 runs (12 to 24 atoms): 274 to 1,537 s each on 16 vCPUs (AMD EPYC, Intel Xeon).", "a search of the faces with the learned potential PET-MAD, 5 runs (48 to 52 atoms): 210 to 741 s each on 16 vCPUs (AMD EPYC, Intel Xeon).", "a film's r²SCAN+rVV10 relaxation in VASP, with steps from PET-MAD, 17 runs (48 to 52 atoms): 964 to 4,705 s each on 16 vCPUs (AMD EPYC, Intel Xeon).", "relaxations with the learned potential PET-MAD, 2 runs (48 to 52 atoms): 55 to 62 s each on 8 vCPUs (AMD EPYC, Intel Xeon).", "a film's single points in VASP, in r²SCAN+rVV10, r²SCAN, PBEsol and the LDA, with Bader's charges by critic2, 2 runs (48 to 52 atoms): 1,060 to 1,200 s each on 16 vCPUs (AMD EPYC, Intel Xeon).", "a film's one-shot HSE06 single point in VASP, after one in r²SCAN+rVV10, 2 runs (48 to 52 atoms): 551 to 718 s each on 16 vCPUs (AMD EPYC, Intel Xeon).", "a film's HSE06 single point in VASP, after one in r²SCAN+rVV10, 2 runs (48 to 52 atoms): 4,303 to 4,694 s each on 32 vCPUs (AMD EPYC).", "a crystal's single points in VASP, in r²SCAN+rVV10, r²SCAN, PBEsol and the LDA, with Bader's charges by critic2 (12 atoms): 222 s on 8 vCPUs (AMD EPYC).", "a crystal's one-shot HSE06 single point in VASP, after one in r²SCAN+rVV10, 3 runs (12 atoms): 152 to 197 s each on 8 vCPUs (AMD EPYC).", "a crystal's HSE06 single point in VASP, after one in r²SCAN+rVV10 (12 atoms): 718 s on 16 vCPUs (AMD EPYC).", "a crystal's single points in VASP, in r²SCAN+rVV10, r²SCAN, PBEsol and the LDA, with Bader's charges by critic2, 2 runs (12 atoms): 179 to 240 s each on 16 vCPUs (AMD EPYC).", "a crystal's HSE06 single point in VASP, after one in r²SCAN+rVV10, 2 runs (12 atoms): 1,148 to 1,197 s each on 32 vCPUs (AMD EPYC).", "a crystal's r²SCAN+rVV10 relaxation in VASP, with steps from PET-MAD, 2 runs (12 atoms): 330 to 446 s each on 8 vCPUs (Intel Xeon).", "a molecule's r²SCAN+rVV10 relaxation in VASP, and its single points in the other functionals, 2 runs (2 to 3 atoms): 457 to 496 s each on 16 vCPUs (AMD EPYC)."]}